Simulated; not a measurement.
{"formula": "Nb2CAs", "space_group": "P6_3/mmc", "property": "relaxed structure and ground state", "method": {"name": "LAK", "program": "VASP 6.6.1", "in_general": "The crystal is relaxed with density functional theory in VASP, a plane-wave PAW code, using LAK, a meta-GGA functional, with spin. DFT starts from a learned potential's guess (PET-MAD or PET-OMat) where that lies near the starting structure, and from the starting structure too where the guess goes far. A few collinear magnetic orders are tried wherever a moment survives, and the relaxation keeps the starting symmetry unless such an order lowers it. All this is at 0 K, for perfectly ordered crystals, without zero-point energy, spin–orbit coupling, a Hubbard U or long-range dispersion forces. VASP gives the energies, forces and stresses, and our own optimiser moves the atoms and the cell, with the stress corrected for the finite cutoff."}, "values": {"volume_Å3_per_atom": 14.72, "density_g_per_cm3": 7.69, "formation_energy_eV_per_atom": -0.66, "band_gap_eV": 0.0, "magnetic_order": "none"}, "structure": {"cell": {"a": 3.366, "c": 12.003}, "sites": [["Nb", "4f", "1/3", "2/3", 0.5941], ["C", "2a", 0, 0, 0], ["As", "2c", "1/3", "2/3", 0.25]], "relaxed_in": "LAK", "starting_structure": "a calculated one from the Materials Project", "before_relaxation": {"space_group": "P6_3/mmc", "cell": {"a": 3.357, "c": 11.932}, "sites": [["Nb", "4f", "1/3", "2/3", 0.5947], ["C", "2a", 0, 0, 0], ["As", "2c", "1/3", "2/3", 0.25]]}}, "notes_on_the_results": {"notes": ["Relaxed Nb₂CAs: space group P6_3/mmc, 8 atoms in the primitive cell, 14.72 Å³ per atom, 7.69 g/cm³", "Neighbours: Nb has 3 C at 2.25 Å, 3 As at 2.70 Å and 9 Nb (3 at 2.98 and 6 at 3.37 Å) [NbC₃As₃ octahedron, angles 77 to 97°]. C has 6 Nb at 2.25 Å. As has 6 Nb at 2.70 Å.", "Formation energy: −0.660 eV per atom, from bcc Nb (space group Im-3m), graphite (space group P6_3/mmc) and grey As (space group R-3m).", "Magnetism: no moments. No lower state came from starting with parallel spins.", "Band gap (LAK): none, so it is a metal. The density of states at the Fermi level, averaged over about 0.1 eV, is 0.34 per eV per atom."]}, "run_times": {"this_calculation": ["VASP, LAK single point, 4 runs (8 atoms): from 67 s (300 k-points, light settings) to 2.7 min (300 k-points, spin-polarised, light settings) on 4 vCPUs (AMD EPYC), summing to 8.4 min.", "The learned potential PET-OMat, finite-difference Hessian to precondition DFT's relaxation, 2 runs (8 atoms): 11 to 12 s each on 4 vCPUs (AMD EPYC).", "VASP, LAK relaxation (8 atoms, 243 k-points, 3 steps): 5.6 min on 4 vCPUs (AMD EPYC).", "VASP, LAK relaxation (8 atoms, 576 k-points, 3 steps): 2.5 min on 16 vCPUs (Intel Xeon).", "VASP, LAK single point with band energies (8 atoms, 576 k-points, bands at 108 k-points): 1.9 min on 16 vCPUs (AMD EPYC).", "Together these used 2.1 vCPU-hours."]}}